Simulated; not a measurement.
{"formula": "NbH", "space_group": "Cccm", "property": "electron–phonon coupling and superconductivity", "method": {"name": "Harmonic phonons and their coupling to the electrons by linear response in r²SCAN, without spin–orbit coupling, and then the isotropic Eliashberg equations, with an assumed μ* of 0.13, the conventional value (arXiv:cond-mat/9604124), which we take at the phonons' root mean square energy", "program": "dft", "known_error": "In our tests on 39 superconductors it gave 0.3 to 5.5 times the measured transition temperature, and typically 1.3 times, on 20 its λ was typically 1.5 times the value inferred from experiment, and a few metals that hardly superconduct, or don't, got transitions of up to 12 K."}, "notes": ["The mesh of phonons stands for a supercell 12 Å wide. The electrons' smearing of 0.4 eV, with which the phonons were calculated, can hide a weak charge-density wave. For the sums over the Fermi surface, the phonons and their coupling were interpolated onto a much denser mesh.", "A transition temperature of zero means that none was found down to 0.1 K."], "values": {"electron_phonon_coupling_lambda": 0.3, "lambda_by_the_element_that_moves": {"Nb": 0.28, "H": 0.03}, "three_lowest_branches_share_of_lambda_percent": 56, "most_strongly_coupled_share_of_the_zone_that_gives_half_of_lambda_percent": 35, "superconducting_temperature_K": 0.0, "superconducting_temperature_at_other_mu_star_K": {"0.10": 0.15, "0.16": 0}, "superconducting_temperature_anisotropic_K": 0.0, "sommerfeld_coefficient_with_phonon_enhancement_mJ_per_K2_per_mol_of_formula_units": 1.5, "states_of_both_spins_at_fermi_level_per_eV_per_atom": 0.25, "plasma_energy_eV": 5.7, "root_mean_square_fermi_speed_1e6_m_per_s": 0.73, "coupling_weighted_logarithmic_mean_phonon_energy_meV": 23, "coupling_weighted_root_mean_square_phonon_energy_meV": 50, "lambda_times_mean_square_phonon_energy_meV2": 760, "phonon_energy_below_which_half_of_lambda_lies_meV": 20, "highest_phonon_energy_meV": 180}, "structure": {"cell": {"a": 3.506, "b": 4.828, "c": 4.906}, "sites": [["Nb", "4e", 0.25, 0.25, 0], ["H", "4a", 0, 0, 0.25]], "relaxed_in": "r²SCAN", "starting_structure": "a calculated one from the Materials Cloud three-dimensional crystals database, as copied in the data set Massive Atomic Diversity"}, "ground_state": {"method": "r²SCAN", "program": "dft", "energy_above_hull_meV_per_atom": 0, "magnetic_order": "none"}, "notes_on_the_results": {"notes": ["With an eighth of the points on the mesh for the Fermi surface, λ comes out within 1%. The full mesh's density of states is within 3% of the converged one. The phonons' own mesh wasn't refined."]}, "run_times": {"this_property": ["r²SCAN single point (4 atoms, 256 k-points): 3 s on 4 vCPUs (Intel Xeon).", "r²SCAN relaxation (4 atoms, 968 k-points, 5 steps): 12 s on 4 vCPUs (Intel Xeon).", "r²SCAN relaxation (4 atoms, 5,324 k-points, 4 steps): 5 s on 16 vCPUs (AMD EPYC).", "r²SCAN DFPT electron–phonon coupling with its ground state, Boltzmann resistivity and Eliashberg equations (4 atoms, 864 k-points, 32-point q-mesh, 16,384-point fine k- and q-mesh): 20 min on 16 vCPUs (Intel Xeon).", "Together these used 5.4 vCPU-hours."]}}